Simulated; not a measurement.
{"formula": "LaTi2Al20", "space_group": "Fd-3m", "property": "the elastic constants, and the bulk, shear and Young's moduli, in HSE06+D3", "method": {"name": "small strains in HSE06, starting from the crystal as relaxed in HSE06+D3", "program": "dft", "run_in": "HSE06+D3", "as_run": ["The DFT code strained the relaxed crystal in HSE06+D3. Its stresses are corrected for a coarse k-mesh by runs of r²SCAN+rVV10. r²SCAN+rVV10 has next to no gap there, so a second coarse mesh checks that correction."], "in_general": "The crystal is relaxed in HSE06, with D3 dispersion if its ground state is in HSE06+D3 or has layers, chains or molecules, and strained slightly along each independent direction, in its magnetic order. Each cell's atoms are relaxed on a coarse k-mesh, and r²SCAN's change of stress on a fine one corrects for that, except in magnetic, correlated or nearly gapless insulators. The moduli are Hill's means at 0 K. The DFT code relaxes the crystal and each strained cell's atoms, and gives the stresses. Our own scripts combine them and fit the constants.", "caveats": ["Those differ slightly, which adds to the error of any difference between the runs, and can by itself fail a check."]}, "notes": ["The DFT code strained the relaxed crystal in HSE06+D3. Its stresses are corrected for a coarse k-mesh by runs of r²SCAN+rVV10. r²SCAN+rVV10 has next to no gap there, so a second coarse mesh checks that correction."], "values": {"bulk_modulus_in_HSE06+D3_in_GPa": 102, "shear_modulus_in_HSE06+D3_in_GPa": 80, "Young's_modulus_in_HSE06+D3_in_GPa": 191}, "structure": {"origin_choice": 2, "cell": {"a": 14.435}, "sites": [["La", "8a", 0.125, 0.125, 0.125], ["Ti", "16d", 0.5, 0.5, 0.5], ["Al", "16c", 0, 0, 0], ["Al", "48f", 0.4878, 0.125, 0.125], ["Al", "96g", 0.0592, 0.0592, 0.3254]], "relaxed_in": "HSE06+D3", "starting_structure": "a measured one from the Crystallography Open Database"}, "notes_on_the_results": {"notes": ["Elastic constants in GPa (atoms relaxed under strains of about 2%): C₁₁ = 197, C₁₂ = 54.3, C₄₄ = 86.9.", "A polycrystal, by Hill's mean: bulk modulus 102 GPa, shear modulus 80.3 GPa, Young's modulus 191 GPa, Poisson's ratio 0.19.", "With 16 k-points on the coarse mesh in place of 8, the bulk and shear moduli are 102 and 77.0 GPa, and single strains' stiffnesses move by up to 8%.", "Held at HSE06+D3's lattice and not its own, and with its atoms relaxed, r²SCAN+rVV10 gives a bulk modulus of 111 GPa and a shear modulus of 78.0 GPa."], "on_the_method": {"caveats": ["With 16 k-points on the coarse mesh in place of 8, the bulk and shear moduli are 102 and 77.0 GPa, and single strains' stiffnesses move by up to 8%."]}}, "run_times": {"this_calculation": ["r²SCAN+rVV10 relaxation in a fixed cell for the elastic constants, 3 runs (46 atoms, 6×6×6 k-mesh): from 36 s (3 steps) to 3.8 min (5 steps) on 16 vCPUs, summing to 6.3 min.", "HSE06+D3 relaxation in a fixed cell for the elastic constants, 2 runs (46 atoms, 2×2×2 k-mesh): 11 min (5 steps) and 17 min (6 steps) on 16 vCPUs (Intel Xeon).", "r²SCAN+rVV10 single point for the elastic constants, 2 runs (46 atoms, 2×2×2 k-mesh): 20 s each on 4 vCPUs (Intel Xeon).", "r²SCAN+rVV10 single point for the elastic constants, 2 runs (46 atoms, 16 k-points): 10 s each on 16 vCPUs (Intel Xeon).", "r²SCAN+rVV10 single point for the elastic constants, 2 runs (46 atoms, 6×6×6 k-mesh): 29 to 30 s each on 16 vCPUs (AMD EPYC).", "HSE06+D3 single point for the elastic constants, 2 runs (46 atoms, 16 k-points): 2.4 to 3.4 min each on 32 vCPUs (AMD EPYC).", "Together these used 12 vCPU-hours."]}}